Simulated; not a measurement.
{"formula": "Tl4Ta2S11", "space_group": "P-1", "property": "relaxed structure and ground state", "method": {"name": "HSEsol", "program": "dft", "in_general": "The crystal is relaxed with density functional theory in a plane-wave PAW code, using HSEsol, a hybrid of PBEsol with a quarter of exact exchange at short range, with spin. DFT starts from a learned potential's guess (PET-MAD or PET-OMat) where that lies near the starting structure, and from the starting structure too where the guess goes far. A few collinear magnetic orders are tried wherever a moment survives, and the relaxation keeps the starting symmetry unless such an order lowers it. All this is at 0 K, for perfectly ordered crystals, without zero-point energy, spin–orbit coupling, a Hubbard U or long-range dispersion forces. Here r²SCAN relaxes each crystal first and searches its magnetic orders. HSEsol then relaxes it again on a coarser k-mesh, and its energy is corrected to the usual mesh by the change that r²SCAN shows between the two. In HSE06, where we tested it, that leaves an error of about 2 meV per atom in an insulator, and up to 20 in a metal. Where both functionals give a crystal no moments and a gap of over 0.15 eV, and r²SCAN shows that the coarser mesh displaces its structure, that is corrected in the same way.", "caveats": ["Spin–orbit coupling, which is left out, may narrow this gap. In our tests on 202 insulators with thallium, pooled over methods from PBE and r²SCAN to hybrids and G₀W₀, it took 0.15 eV off the gap in the median, and up to 1.0.", "HSEsol keeps HSE06's screening length, which HSE06's authors chose partly by its agreement with 13 solids' measured band gaps, and this crystal may have been among them."]}, "structure": {"cell": {"a": 7.853, "b": 8.918, "c": 13.121, "alpha": 72.57, "beta": 89.03, "gamma": 85.2}, "sites": [["Tl", "2i", 0.0063, 0.2701, 0.385], ["Tl", "2i", 0.2591, 0.5828, 0.9143], ["Tl", "2i", 0.2861, 0.0312, 0.9291], ["Tl", "2i", 0.4444, 0.2406, 0.5222], ["Ta", "2i", 0.164, 0.8871, 0.3102], ["Ta", "2i", 0.3774, 0.6355, 0.1963], ["S", "2i", 0.0226, 0.3205, 0.6171], ["S", "2i", 0.0909, 0.933, 0.7511], ["S", "2i", 0.1046, 0.5686, 0.1504], ["S", "2i", 0.1095, 0.8063, 0.1301], ["S", "2i", 0.133, 0.1347, 0.169], ["S", "2i", 0.2267, 0.9551, 0.4585], ["S", "2i", 0.2314, 0.5991, 0.3889], ["S", "2i", 0.3912, 0.5123, 0.6856], ["S", "2i", 0.4559, 0.3542, 0.2548], ["S", "2i", 0.4598, 0.8662, 0.2468], ["S", "2i", 0.4906, 0.2942, 0.9663]], "relaxed_in": "HSEsol", "starting_structure": "a measured one from the Crystallography Open Database", "before_relaxation": {"space_group": "P-1", "cell": {"a": 7.837, "b": 8.902, "c": 13.176, "alpha": 72.69, "beta": 88.74, "gamma": 85.67}, "sites": [["Tl", "2i", 0.0016, 0.2809, 0.382], ["Tl", "2i", 0.249, 0.5836, 0.9148], ["Tl", "2i", 0.2805, 0.0342, 0.9317], ["Tl", "2i", 0.4362, 0.2377, 0.5264], ["Ta", "2i", 0.1626, 0.8912, 0.3095], ["Ta", "2i", 0.3792, 0.6347, 0.1955], ["S", "2i", 0.027, 0.3195, 0.6167], ["S", "2i", 0.0966, 0.9327, 0.7501], ["S", "2i", 0.104, 0.5601, 0.1519], ["S", "2i", 0.107, 0.8018, 0.13], ["S", "2i", 0.1286, 0.1423, 0.1677], ["S", "2i", 0.2274, 0.9607, 0.4554], ["S", "2i", 0.2299, 0.5995, 0.3903], ["S", "2i", 0.3858, 0.5087, 0.6865], ["S", "2i", 0.4588, 0.3504, 0.2578], ["S", "2i", 0.4595, 0.8722, 0.243], ["S", "2i", 0.4888, 0.2976, 0.967]]}}, "values": {"volume_Å3_per_atom": 25.69, "density_g_per_cm3": 5.82, "formation_energy_eV_per_atom": -0.634, "band_gap_eV": 2.13, "least_direct_gap_eV": 2.18, "magnetic_order": "none"}, "measured": ["Measured at an unlisted temperature: a = 7.837 Å, b = 8.902 Å, c = 13.176 Å, α = 72.69°, β = 88.74° and γ = 85.67° (Teske and Bensch, Zeitschrift für anorganische und allgemeine Chemie 627, 385, 2001; COD 1535383). The relaxed volume is 0.2% smaller. In the measured cell, the relaxed fractional coordinates put every atom within 0.10 Å of its measured place."], "notes_on_the_results": {"notes": ["Relaxed Tl₄Ta₂S₁₁: space group P-1, 34 atoms in the primitive cell, 25.69 Å³ per atom, 5.82 g/cm³", "Neighbours: Tl1 has 9 S at 3.04 to 3.63 Å [2 more S at 3.89 to 3.93 Å]. Tl2 has 7 S at 2.93 to 3.48 Å [1 more S at 3.77 Å]. Tl3 has 6 S at 3.01 to 3.32 Å [1 more S at 3.69 Å]. Tl4 has 7 S at 2.96 to 3.49 Å [2 more S at 3.61 to 3.68 Å]. Ta1 and Ta2 have 7 S at 2.28 to 2.72 Å [distorted TaS₇ pentagonal bipyramid]. S1 has 1 S at 2.06 Å, 1 Ta at 2.42 Å (S–S–Ta 67°) and 3 Tl (1 at 3.22, 1 at 3.61 and 1 at 3.63 Å). S2, S3 and S8 have 1 S at 2.06 to 2.07 Å, 1 Ta at 2.40 to 2.44 Å (S–S–Ta 64 to 67°) and 3 Tl at 3.04 to 3.54 Å. S4 has 1 S at 2.06 Å, 2 Ta at 2.50 and 2.72 Å and 2 Tl at 3.17 and 3.32 Å. S5 has 1 S at 2.07 Å, 1 Ta at 2.42 Å (S–S–Ta 65°) and 1 Tl at 3.50 Å. S6 has 1 Ta at 2.28 Å and 4 Tl (3 at 2.96 to 3.10 and 1 at 3.49 Å). S7 has 1 S at 2.06 Å, 2 Ta at 2.48 and 2.70 Å and 3 Tl (1 at 3.41, 1 at 3.45 and 1 at 3.56 Å). S9 has 1 S at 2.07 Å, 1 Ta at 2.42 Å (S–S–Ta 65°) and 2 Tl at 3.09 and 3.35 Å. S10 has 2 Ta at 2.47 and 2.48 Å (86° apart) and 2 Tl at 2.98 and 3.01 Å. S11 has 1 Ta at 2.29 Å and 4 Tl at 2.93 to 3.20 Å. The shortest Ta–Ta distance is 3.37 Å, Tl–Ta 3.71 Å and Tl–Tl 3.79 Å.", "Formation energy: −0.634 eV per atom, from hcp Tl (space group P6_3/mmc), bcc Ta (space group Im-3m) and orthorhombic S₈ (space group Fddd).", "Magnetism: no moments.", "r²SCAN had relaxed the crystal to 26.78 Å³ per atom.", "Band gap (HSEsol): 2.13 eV, indirect, from Γ to the zone-boundary point k = (0, 0, 0.5). At their nearest, the two edges' k-points lie 0.25 Å⁻¹ apart. The least direct gap is 2.18 eV, at a point near k = (0.14, −0.18, 0). Spin–orbit coupling, which is left out, may narrow this gap. In our tests on 202 insulators with thallium, pooled over methods from PBE and r²SCAN to hybrids and G₀W₀, it took 0.15 eV off the gap in the median, and up to 1.0. On this structure r²SCAN's gap is 1.65 eV, from a point near k = (−0.16, 0.22, 0.06) to the zone-boundary point k = (0, 0, 0.5), and its least direct gap is 1.70 eV. Here k is in the reciprocal axes of the conventional cell."]}, "run_times": {"this_calculation": ["The learned potential PET-MAD, first guess at the structure, which DFT may not use (34 atoms): 15 s on 4 vCPUs (Intel Xeon).", "r²SCAN single point, 2 runs (34 atoms): 32 s (60 k-points) and 44 s (18 k-points, spin-polarised) on 16 vCPUs (Intel Xeon).", "r²SCAN single point (34 atoms, 8 k-points): 11 s on 4 vCPUs (AMD EPYC).", "r²SCAN relaxation, 2 runs (34 atoms): 40 s (18 k-points, 9 steps) and 45 s (60 k-points, 2 steps) on 16 vCPUs.", "HSEsol relaxation (34 atoms, 8 k-points, 7 steps): 16 min on 32 vCPUs (AMD EPYC).", "r²SCAN single point with band energies, 3 runs (34 atoms, 18 k-points): from 25 s (bands at 30 k-points) to 75 s (bands at 61 k-points) on 16 vCPUs (Intel Xeon), summing to 2.5 min.", "HSEsol single point with band energies (34 atoms, 8 k-points, bands at 5 k-points): 3.2 min on 32 vCPUs (AMD EPYC).", "Together these used 11 vCPU-hours."]}}